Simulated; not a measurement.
{"formula": "Sr2ZnS3", "space_group": "Pnma", "property": "point defect", "of": {"defect": "S on Zn's site"}, "method": {"name": "r²SCAN supercell at one k-point, searched from several starting structures in PBEsol, corrected for its size, and set against HSE06's band edges", "program": "VASP 6.6.1, with our DFT code for the band edges and the permittivity, and pydefect 0.10.1 for the correction", "known_error": "This sort of defect wasn't checked systematically, but donors' levels deeper than 0.1 eV were 0.4 eV from measured ones on average, and anion vacancies' 0.6 eV, and localised holes were up to 0.8 eV too deep; formation energies were 0.5 eV off for Schottky and Frenkel pairs, nearly all in halides, and a like calculation of neutral oxygen vacancies was 0.8 eV off."}, "notes": ["Charges from +4 to −2 were calculated, in a supercell of 96 atoms whose images lie 11.8 Å apart. There, at one mean-value k-point, away from Γ, VASP relaxed 27 defect structures with PBEsol, and then, with r²SCAN, the best at each charge that the defect held. A relaxation stops, often at its first step in the second functional, once it is predicted to gain under 4 meV more in the first or 8 meV in the second, and that gain is counted. One that runs out of steps may have up to 50 meV left. The size correction (after Kumagai and Oba) uses a static permittivity of 11.5 to 12.2 by axis.", "The remaining notes are on the crystal's structure and ground state.", "The gap in r²SCAN is typically 20 to 30% too narrow, by our tests."], "caution": "Some of these results are doubtful; see the notes after them.", "values": {"host_band_gap_eV": 3.38, "stable_charges": [2, 0, -1, -2], "further_charges_may_be_stable": true, "transition_levels": [{"charges": "+2/0", "above_valence_band_eV": 0.7, "below_conduction_band_eV": 2.67}, {"charges": "0/-1", "above_valence_band_eV": null, "below_conduction_band_eV": null}, {"charges": "-1/-2", "above_valence_band_eV": 1.73, "below_conduction_band_eV": 1.65, "kind": "hole localised at the defect"}], "formation_energy_with_fermi_level_at_valence_band_top_eV": {"+2": -0.08, "+1": 0.67, "0": 1.33, "-1": 2.84, "-2": 4.57}, "formation_energy_with_fermi_level_in_mid_gap_eV": 1.15, "growth_for_these_energies": {"favours_the_defect": "most", "chemical_potentials_from_elements_at_0_K_eV": {"S": 0.0, "Zn": -1.96}, "in_equilibrium_with": ["the phases into which the crystal would decompose, in its place", "elemental S", "solid ZnS from the Materials Project"]}, "opposite_growth": {"chemical_potentials_from_elements_at_0_K_eV": {"S": -1.96, "Zn": 0.0}, "in_equilibrium_with": ["the phases into which the crystal would decompose, in its place", "elemental Zn", "solid ZnS from the Materials Project"], "adds_to_formation_energy_eV": 3.93}, "unpaired_electrons": {"+2": 0, "0": 0, "-1": 1, "-2": 0}, "capture_of_a_carrier": {"charge_before": -1, "captures": "electron", "zero_phonon_line_eV": 1.65, "relaxation_energy_eV": 0.56, "mean_phonon_energy_meV": 29, "huang_rhys_factor": 19.6, "classical_barrier_to_nonradiative_capture_eV": 0.52, "emission_peak_if_radiative_eV": 1.08, "emission_width_at_300_K_eV": 0.42}}, "structure": {"cell": {"a": 8.481, "b": 4.072, "c": 16.438}, "sites": [["Sr", "4c", 0.0804, 0.25, 0.2149], ["Sr", "4c", 0.2424, 0.25, 0.9579], ["Zn", "4c", 0.128, 0.25, 0.6338], ["S", "4c", 0.0061, 0.25, 0.4006], ["S", "4c", 0.1812, 0.25, 0.7737], ["S", "4c", 0.3737, 0.25, 0.5719]], "relaxed_in": "r²SCAN", "starting_structure": "a calculated one from the Materials Project"}, "ground_state": {"method": "r²SCAN", "program": "our DFT code", "energy_above_hull_meV_per_atom": 36, "magnetic_order": "none"}, "notes_on_the_results": {"notes": ["Aligned by the mean electrostatic potential, HSE06's valence-band top lies 0.43 eV below r²SCAN's, and its conduction-band bottom 0.16 eV above r²SCAN's, whose gap is 2.79 eV with the supercell's settings. Unless it is said below, a deep level stays put while those edges move, so its depth changes by that edge's shift.", "The level (+2/0) takes more than one electron at once, but there the charge +1 lies 0.05 eV higher, so near that a negative U isn't shown. The level (0/−1) isn't settled, since if the localised hole comes out too deep, it comes out too near the valence band. The crossing (0/−2) doesn't depend on that, and lies 1.62 eV above the valence-band top. At the level (−1/−2) the hole is localised on and around one S (one with 4 Sr neighbours). Its energy is taken from the orbital that it empties, in the distorted cell with that orbital filled, since r²SCAN would spread it out, and moves with the valence-band top from r²SCAN to HSE06.", "At a charge of +2, it has 3 S at 2.07 to 2.17 Å, where Zn had 4 S at 2.32 to 2.40 Å (of which 1 S is now 2.78 Å away), and lies 0.4 Å off the site. At a charge of 0, it has 2 S at 2.16 Å, where Zn had 4 S at 2.32 to 2.40 Å (of which 2 S are now 2.67 to 3.39 Å away), and lies 0.8 Å off the site. At a charge of −2, it has 1 S at 2.09 Å, where Zn had 4 S at 2.32 to 2.40 Å (of which 3 S are now 3.21 to 3.56 Å away), and lies 1.4 Å off the site, and one S atom has moved 1.2 Å away from the defect's site. At a charge of −1 the defect has the localised hole. 39% of its orbital is on one S, with 42% in all on three more S nearby. The first S's 4 bonds to Sr, of 2.76 to 3.57 Å, change by between −0.12 and +0.41 Å. The S moves 0.42 Å relative to those neighbours.", "These energies put the crystal 36 meV per atom above its competing phases of other formulas, so it is taken as level with them, which narrows the chemical potentials' range or fixes them.", "At a charge of −1 the defect can capture an electron from the conduction-band bottom, which frees 1.65 eV. The atoms then move, by 5.2 amu^½ Å in mass-weighted distance, and give 0.56 eV to phonons, so the emission peaks at 1.08 eV. Of that relaxation, 0.16 eV is the correction for the cell's size, mostly for the ions' polarisation beyond it. The motion and its forces are only those within the cell. By the forces that set off that motion, the phonons' mean energy is 29 meV, and so the Huang–Rhys factor is 20. That makes the band 0.30 eV wide at half its height in the cold, and 0.42 eV at 300 K. The two states' parabolas cross 0.52 eV up, which is the classical barrier to capture without light. Any error in HSE06's gap passes into these energies. Stiff modes rule the phonons' mean energy, so the Huang–Rhys factor is a lower bound. In our tests in GaN, this method's emission peaks were 0.15 to 0.9 eV too low.", "These numbers aren't settled, and are only for information. Counted from the valence-band top, the runs put the level (0/−1) at 1.51 eV.", "With the Fermi level less than 0.04 eV above the valence-band top, or less than 1.09 eV below the conduction-band bottom, its energy is below zero, so it would form until it had pushed the Fermi level back.", "The charge −1 is stable by only 0.11 eV, which is within this method's error, so it may not be stable at all. Only the nearest neighbours are listed, so longer bonds may be left out. HSE06 often makes so wide a gap too narrow, by a few tenths of an eV or, in the widest, by over 2 eV, so levels may lie further from one edge or both than is given, and one just inside the true gap may be missed. The edges' error also passes into the formation energies of charged states, and of those with a shallow or localised carrier."]}, "run_times": {"this_property": ["Our DFT code, r²SCAN single point (24 atoms, 16 k-points): 11 s on 4 vCPUs (AMD EPYC 9R45).", "Our DFT code, HSE06 single point (24 atoms, 24 k-points): 1.8 min on 32 vCPUs (AMD EPYC).", "Our DFT code, r²SCAN single point with band energies (24 atoms, 32 k-points, bands at 4 k-points): 33 s on 4 vCPUs (AMD EPYC).", "Our DFT code, r²SCAN DFPT Γ-point phonons, permittivity and Born charges with their ground state (24 atoms, 30 k-points, further k-points of its own for the field's response): 2.3 min on 16 vCPUs (AMD EPYC).", "pydefect, finite-size charge corrections, 31 runs: 2 to 6 s each on 4 vCPUs, summing to 84 s.", "Its runs, timed or not, include those on the perfect crystal, and any on an element, but not those behind its hull of competing phases."]}}